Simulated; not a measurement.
{"formula": "Ag2TiTeO6", "space_group": "R3", "property": "piezoelectric response", "method": {"name": "r²SCAN, from the Berry phases and stresses of strained cells, the Born charges and the vibrations at Γ, at 0 K", "program": "dft", "known_error": "In our tests of r²SCAN on three crystals like wurtzite, d₃₃ was 2 to 20% from the measured one, and a soft crystal's coefficients, or those whose electrons' and atoms' parts largely cancel, can be much further off."}, "notes": ["The coefficients are the independent ones of one domain, in Voigt's notation, with x along a and y in the plane of a and b. e is for a held strain, and d for a free crystal. Both change sign in the inverted crystal.", "The values leave out spin–orbit coupling.", "The remaining notes are on the crystal's structure and ground state.", "r²SCAN puts Cu's and Ag's filled d levels too high, so such a compound's gap is typically 0.8 to 1.5 eV too narrow, and can close."], "values": {"largest_longitudinal_e_C_per_m2": null, "largest_longitudinal_d_pC_per_N": null, "largest_shear_d_pC_per_N": null, "size_of_hydrostatic_d_pC_per_N": null, "largest_longitudinal_g_mV_m_per_N": null, "largest_thickness_coupling_k2_percent": null, "largest_shear_thickness_coupling_k2_percent": null, "largest_clamped_film_e31f_C_per_m2": null, "largest_harvesting_figure_GPa": null, "e_C_per_m2": null, "d_pC_per_N": null}, "structure": {"cell": {"a": 5.242, "c": 16.59}, "sites": [["Ag", "3a", 0, 0, 0], ["Ag", "3a", 0, 0, 0.2819], ["Ti", "3a", 0, 0, 0.4804], ["Te", "3a", 0, 0, 0.7997], ["O", "9b", 0.0032, 0.3928, 0.0721], ["O", "9b", 0.0588, 0.7121, 0.5368]], "relaxed_in": "r²SCAN", "starting_structure": "a calculated one, made by putting other elements into a structure from the Materials Project or the Crystallography Open Database and relaxing it with the learned potential PET-OMat"}, "ground_state": {"method": "r²SCAN", "program": "dft", "energy_above_hull_meV_per_atom": 0, "magnetic_order": "none"}, "notes_on_the_results": {"notes": ["No reliable coefficients were found. With the atoms free, the lowest eigenvalue of the elastic constants, which counts a shear's constant twice, is −0.3 GPa. That rests on soft vibrations, a small error in which would change it greatly, so the calculation can't tell whether the crystal is mechanically stable. The lowest eigenvalue belongs to a strain in the proportions ε₁ = −0.1, ε₂ = 0.1, ε₄ = 1, with x along a and y in the plane of a and b. What the strained cells gave in r²SCAN follows. Those numbers are for a cell that is held in this shape, and don't count as results. Elastic constants, with the atoms free and no field: C₁₁ = 204, C₁₂ = 121, C₁₃ = 70.9, C₃₃ = 123, C₄₄ = 0.3, C₁₄ = 4.5 and C₁₅ = 0.9 GPa. Piezoelectric stress coefficients, with x along a and y in the plane of a and b: e₁₁ = 0.06, e₁₄ = −0.04, e₁₅ = 0.10, e₂₂ = −0.03, e₃₁ = −0.03 and e₃₃ = −0.09 C/m²."]}, "run_times": {"this_property": ["r²SCAN DFPT Γ-point phonons, permittivity and Born charges with their ground state (10 atoms, 196 k-points, further k-points of its own for the field's response): 61 s on 16 vCPUs (AMD EPYC).", "r²SCAN single point with Berry-phase polarisation (10 atoms, 7×7×7 k-mesh): 27 s on 4 vCPUs (Intel Xeon).", "r²SCAN single point with Berry-phase polarisation, 4 runs (10 atoms, 7×7×7 k-mesh): 13 to 16 s each on 16 vCPUs (AMD EPYC), summing to 56 s.", "Together these used 33 vCPU-minutes."]}}